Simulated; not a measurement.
{"defect": "a dangling bond on Ge, backed by three Ge", "passivant": "H", "place": "0.5 Å into the Ge from interface 2, the lower (001) face of Ge under Al₂O₃", "stack": "Al₂O₃ on Ge(001)", "series": ["one dangling bond's passivants (at H116, a dangling bond on Ge, backed by three Ge) in a stack of Al₂O₃ on Ge(001), by the passivant", "H on the dangling bonds in a stack of Al₂O₃ on Ge(001)"], "model": "The clean cell has 242 atoms and is 11.4 × 11.4 Å in the plane. It repeats 17 Å of Ge and 13 Å of amorphous Al₂O₃, with no vacuum. The cell is a periodic stack of 17 Å of Ge(001), at its own r²SCAN lattice in the plane, and 13 Å of amorphous Al₂O₃, of about 3.1 g/cm³. The channel's two faces have 25 Ge–O and 4 Ge–H bonds, and 2 Ge–Ge between their own atoms. The film has just enough oxygen to close every shell. The learned potentials NEP89 and PET-MAD melted the film and cooled it over about 140 ps, with restraints that kept the faces' chosen bonds, the layers and a small dipole, and kept it from crystallising. It was chosen from several such quenches for a clean gap and a weak field in the channel, in r²SCAN. r²SCAN made and undid 12 defects in it, to let it settle, and relaxed its atoms and its period. A real interface has many local structures, and this is only one model. ", "method": "Plane-wave PAW DFT in our DFT code, with waves that fade out about a cutoff of 510 eV and end at 561, the one k-point (¼, ¼, ¼) and 0.01 eV of Gaussian smearing. The meta-GGA r²SCAN and the screened hybrid HSE06 each relaxed all the atoms, at a fixed lattice. The learned potential PET-MAD, which knows no charge, relaxed 11 starts of the bare defect and 12 with the passivant, and proposed their forms. Rough neutral single points, and then the relaxed states' orbitals, suggested which charges could be stable with the Fermi level between about -1.6 and 2.5 eV on HSE06's scale below. No charge past ±4 was tried, nor past ±2 in a cell that differs from the clean one only by an O atom or an added H. r²SCAN relaxed the likeliest forms, and any that were built by rule, with the charge +1, 0 or −1 when bare and 0 with the passivant. In each charge that the passivated one held, it also relaxed any new form among the lowest two that another learned potential found from those forms and 32 or more distortions. HSE06 relaxed the lowest of them, and further starts. Each charge's lowest state was then solved again with a free spin and a search for lower electronic states. A charge counts only if it stays at the defect, and its periodic images are removed by this study's own solution of Komsa and Pasquarello's model for layered dielectrics. The single points are only of the charges that HSE06 holds. So small a cell can't show a shallow level. A layer's band edges are calculated apart, in the same functional on a k-mesh, and lined up by the potential at its inner atoms. They are the bulk material's, and lack a thin layer's confinement, though a monolayer's are those of the lone sheet. A crystal's have r²SCAN's shift from spin–orbit coupling, which nothing else has, and a glass's lie in the tails of its bands. No energy has vibrations or temperature.", "known_errors": "Against 10 measured activation energies of H₂'s reaction with dangling bonds and of the H's loss, with zero-point terms, HSE06 was 0.35 eV off on average (16% of their size). That missed our marks, but beat predicting no change between like cases. The others' mean misses were: HISS 0.36 eV (17%), r²SCAN 0.39 eV (18%). At the Si and Ge of a channel, its barriers counted from H₂ in the gas were on average 0.33 eV too low (21%), and its energies to free an H atom 0.48 eV too high (18%). Some of the measured barriers count from H₂ dissolved in the oxide, which could move that first error by 0.1 eV (6%) either way. Those are all in Si, SiGe, SiC or SiO₂, and no other material's, passivant's or step's energy was checked. r²SCAN's anharmonic X–H stretches were on average 2.6% from 12 measured ones, some of them on free surfaces. That failed our check, as it did no better between like cases than predicting no change. Against 10 measured levels of dangling bonds at Si and SiC under SiO₂, HSE06 was 0.58 eV off on average (28% of the gap). That failed our check, as it did no better between like cases than predicting no change. On Si its +1/0 levels were on average 0.31 eV too low (28%), and its 0/−1 levels 0.13 eV too high (12%). On SiC those of a C adatom over a second-layer C, which may not be the measured centre, were 2.01 eV too high (62%). Against 46 measured levels of main-group defects in bulk crystals, placed in the middle of such stacks' channels, HSE06 gave a value for 43, and was 0.13 eV off on average (7% of the gap). That missed our marks, but beat predicting no change between like cases. Against 24 measured levels of transition metals placed likewise, HSE06 was 0.18 eV off on average (13% of the gap). That passed our check. Against 9 measured levels in insulators, which are less surely assigned, HSE06 gave a value for 7, and was 0.54 eV off on average (8% of the insulator's calculated gap), mostly too low. That missed our marks, but beat predicting no change between like cases. Against 36 measured valence offsets at insulators, HSE06 was 0.73 eV off on average (36% of their size), mostly too low. That missed our marks, but beat predicting no change between like cases. HSE06's isotropic hyperfine couplings were a median of 22% from 9 measured ones. That missed our marks, but beat predicting no change between like cases. This stack's HSE06 barrier for holes from Ge into amorphous Al₂O₃, as a mean over its interfaces, is 0.90 eV (28%) under one laboratory's measurement. A 4×4 k-mesh moved r²SCAN's formation energies of seven defects by up to 0.03 eV (about 1%) in a stack on Si that is 12 Å wide, and a Si vacancy's by 0.18 eV (about 5%) in one of 11 Å. The search for forms had one round unless the method says two, and it can miss a lower one, above all in a glass. After one round, a harder search put some charge over 0.1 eV lower in r²SCAN in 18 of 70 random defects, by 0.55 eV on average (19% of those formation energies) and up to 1.3. After two, a third round did so in 8 of 50 others, by 0.47 eV on average (23% of those formation energies) and up to 1.0. A state with fewer than two unpaired electrons had our DFT code's light search for lower electronic states, and its standard one lowered none of 180 such states. In 139 defects, VASP's r²SCAN levels on the same structures differed by 0.02 eV on average (0.8% of the first layer's HSE06 gap). In 73 cases drawn at random, a wider search from another seed found a passivated form over 0.1 eV lower in r²SCAN for 21, by up to 3.44 eV (74% of its binding energy). In 69 cases, VASP's r²SCAN binding energy on the same structures differed by 0.03 eV on average (0.5%).", "notes": ["The passivated site is the clean stack's own, which was built round this H.", "In each charge the search preferred forms in which the passivant stays as a cap on that atom. One with other bonds can be lower.", "The lone interstitial: In HSE06's charge +1 it brings the new bonds Ge35–H243 and Ge44–H243. In HSE06's charge −1 it brings the new bond Ge35–H243.", "Bare: At a level outside the gap of Ge, one of the two charges would in time give its carrier to those bands. It stays at the defect here, since this thin cell's gap is wider or its own atoms hold it.", "With the passivant: No other charge was run, as no form had an orbital at the defect that could take one in that range. This cell can't show a shallow level.", "With the passivant: The defect may have further levels in its own layer's wider gap, since a charge whose orbital lies in the bands of Ge can't be kept on it here."], "conventions": "Edges, levels and orbitals count from each functional's own valence edge of Ge, where that layer comes nearest to the bare defect, though a lone interstitial inside that layer counts from the edge at its own place. A built-in field makes that edge vary with depth, which moves any energy that changes the charge. A binding energy is what it takes to remove the passivant, and a reaction energy is negative where passivation gives energy off. An energy at an edge or at mid-gap has the Fermi level there in Ge, and each defect in its lowest held charge. Atoms keep their numbers in the clean stack, added ones follow those, and z runs across the layers. Each near atom is at its periodic image nearest the defect, so a bond may cross the cell's edge. An IAO charge is an atom's charge in our DFT code's intrinsic atomic orbitals.", "band_edges_eV": {"HSE06": {"Ge": {"valence": 0.0, "conduction": 0.67}, "amorphous Al₂O₃": {"valence": -2.26, "conduction": 3.18}}, "HISS": {"Ge": {"valence": 0.0, "conduction": 0.93}, "amorphous Al₂O₃": {"valence": -2.7, "conduction": 3.81}}, "TASK": {"Ge": {"valence": 0.0, "conduction": 0.73}, "amorphous Al₂O₃": {"valence": -1.77, "conduction": 4.34}}, "r²SCAN": {"Ge": {"valence": 0.0, "conduction": 0.26}, "amorphous Al₂O₃": {"valence": -1.65, "conduction": 2.73}}, "G₀W₀ from HSE06, in the bulk crystal, on HSE06's scale, with no like correction to the defect's levels": {"known_error": "G₀W₀'s edges aren't shown to be better than the hybrids'.", "Ge": {"valence": -0.51, "conduction": 0.27}}}, "binding_energy_eV": {"against a free H atom": {"with both in charge 0": {"HSE06": 2.98, "HISS": 3.1, "r²SCAN": 3.0}, "at the valence edge": {"HSE06": 2.98, "HISS": 3.1, "r²SCAN": 2.88}, "at mid-gap": {"HSE06": 2.72, "HISS": 3.0, "r²SCAN": 2.75}, "at the conduction edge": {"HSE06": 2.39, "HISS": 2.53, "r²SCAN": 2.62}}, "against interstitial H, as found at one place 6.8 Å into the Ge": {"at the valence edge, where HSE06 gives that the charge +1": {"HSE06": 1.95, "r²SCAN": 1.9}, "at mid-gap, where HSE06 gives that the charge +1": {"HSE06": 2.02, "r²SCAN": 1.9}, "at the conduction edge, where HSE06 gives that the charge −1": {"HSE06": 1.39, "r²SCAN": 1.72}}}, "reaction_energy_at_mid-gap_eV": {"exchanging atoms with H₂ molecules": {"HSE06": -0.45, "HISS": -0.73, "r²SCAN": -0.41}}, "effect on the gap of Ge": {"bare, it has a deep level in the gap; with the passivant, it is neutral across the gap": ["HSE06", "HISS"], "bare, it has the charge −1 across the gap, as a fixed charge or an ionised acceptor; with the passivant, it is neutral across the gap": ["r²SCAN"]}, "lowest_held_charges_as_the_Fermi_level_rises_through_that_gap": {"bare": {"HSE06": ["0", "−1"], "HISS": ["0", "−1"], "TASK": ["0", "−1"], "r²SCAN": ["−1"]}, "passivated": {"HSE06": ["0"], "HISS": ["0"], "r²SCAN": ["0"]}}, "charge_transition_levels_eV": {"bare": {"+1/0": {"HSE06": -0.33, "HISS": -0.2, "TASK": -0.52}, "0/−1": {"HSE06": 0.07, "HISS": 0.36, "TASK": 0.08, "r²SCAN": -0.12}}, "passivated": "No deep level was found."}, "agreement_of_the_functionals": {"spread_of_the_binding_energy_at_mid-gap": "0.28 eV, or 10% of HSE06's binding energy", "all_give_the_reaction_with_the_elements_one_sign": true, "all_give_one_effect_on_the_gap": false}, "bare_at_mid-gap_in_HSE06": [{"charge": "−1", "net_spin_moment_mu_B": 0, "atoms": [{"atom": "Ge6", "bonds_angstrom": {"Ge9": 2.516, "Ge16": 2.516, "Ge3": 2.557}, "bond_angles_degrees": [87.8, 92.8, 95.9], "iao_charge": 0.04, "iao_charge_in_the_clean_stack": 0.11}], "largest_move_of_a_host_atom_angstrom": {"within 5 Å": 0.5, "beyond": 0.06}, "localised_orbitals": [{"eV": -0.29, "spin": "both", "filling": 1.0, "share_on_the_near_atoms": 0.65, "largest_shares": {"Ge6": 0.28, "Ge16": 0.11, "Ge9": 0.05, "Ge24": 0.05}}], "included_correction_for_periodic_images_eV": 0.03}], "passivated_in_HSE06": [{"charge": "0", "net_spin_moment_mu_B": 0, "atoms": [{"atom": "Ge6", "bonds_angstrom": {"H116": 1.517, "Ge16": 2.423, "Ge9": 2.433, "Ge3": 2.477}, "bond_angles_degrees": [100.0, 104.3, 107.7, 110.3, 115.8, 117.7], "iao_charge": 0.11, "iao_charge_in_the_clean_stack": 0.11}, {"atom": "H116", "bonds_angstrom": {"Ge6": 1.517}, "iao_charge": 0.02, "iao_charge_in_the_clean_stack": 0.02}], "distances_across_the_defect_angstrom": {"Ge6–H116": 1.52}, "largest_move_of_a_host_atom_angstrom": {"within 5 Å": 0.0, "beyond": 0.0}, "included_correction_for_periodic_images_eV": 0.0, "near_atoms_angstrom": {"H116": [-0.29, -0.14, -0.69], "Ge6": [0.29, 0.14, 0.69], "O137": [1.83, -0.09, -2.01], "Ge16": [-1.46, 1.12, 2.04], "Ge9": [1.35, -1.69, 1.87], "Ge3": [2.12, 1.81, 0.75], "O115": [-1.7, -2.6, -0.46], "O219": [-0.83, -1.14, -2.83], "Al197": [0.98, -1.35, -2.91], "O113": [2.62, 2.14, -0.89], "Al176": [-1.14, -2.92, -2.11], "Al158": [2.21, 1.65, -2.6], "O224": [0.65, -3.03, -2.39], "O117": [-3.28, 2.28, -0.97], "O230": [0.74, 1.8, -3.73], "Ge24": [-0.12, 2.5, 3.56], "Ge11": [1.28, 3.74, 2.01], "Ge17": [2.81, -0.42, 3.41], "Al143": [-1.34, -0.8, -4.49]}}], "hydrogen's_vibrations_in_r²SCAN": {"charge": "0", "stretches_with_only_that_bond's_atoms_moving_per_cm": [{"bond": "Ge6–H116", "length_angstrom": 1.516, "with_H": {"harmonic": 2152, "anharmonic_fundamental": 2073}, "with_D": {"harmonic": 1532, "anharmonic_fundamental": 1493}}], "harmonic_modes_of_its_H_with_all_other_atoms_held_per_cm": [527, 649, 2139], "their_zero_point_energy_eV": {"H": 0.206, "D": 0.145}}, "run_times": ["r²SCAN relaxation in our DFT code, 40 runs (241 to 243 atoms): 102 to 1,484 s each on 16 vCPUs (AMD EPYC, AMD EPYC 9755, AMD EPYC 9R45, Intel Xeon, Intel Xeon 6975P-C).", "search of the defect's forms with the learned potential PET-MAD, 4 runs (241 to 243 atoms): 154 to 363 s each on 16 vCPUs (AMD EPYC, Intel Xeon).", "r²SCAN single point with a search for lower states in our DFT code, 7 runs (241 to 243 atoms): 150 to 596 s each on 16 vCPUs (AMD EPYC, AMD EPYC 9755, Intel Xeon).", "r²SCAN rough single points on the proposed forms in our DFT code, 7 runs (241 to 243 atoms): 32 to 465 s each on 16 vCPUs (AMD EPYC, Intel Xeon).", "HSE06 relaxation in our DFT code, 6 runs (242 to 243 atoms): 231 to 2,843 s each on 32 vCPUs (AMD EPYC, AMD EPYC 9755, Intel Xeon).", "HSE06 single point with a search for lower states in our DFT code (242 atoms): 51 s on one H100.", "HSE06 relaxation in our DFT code, 3 runs (241 atoms): 23 to 28 s each on one H200.", "HSE06 single point with a search for lower states in our DFT code, 3 runs (241 atoms): 43 to 48 s each on one H200.", "HISS single point with a search for lower states in our DFT code, 4 runs (241 to 242 atoms): 58 to 83 s each on one H200.", "TASK single point with a search for lower states in our DFT code, 4 runs (241 to 242 atoms): 160 to 453 s each on 16 vCPUs (AMD EPYC, Intel Xeon).", "relaxations with a learned potential, and not DFT, 7 runs (242 to 243 atoms): 5 to 6 s each on one shared H100.", "HSE06 single point with a search for lower states in our DFT code, 4 runs (242 to 243 atoms): 1,339 to 4,383 s each on 32 vCPUs (AMD EPYC 9755, Intel Xeon).", "HISS single point with a search for lower states in our DFT code (242 atoms): 1,642 s on 32 vCPUs (Intel Xeon).", "r²SCAN displacements of hydrogen in our DFT code (242 atoms): 2,554 s on 16 vCPUs (Intel Xeon)."]}